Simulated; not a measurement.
{"formula": "WS2", "space_group": "P6_3/mmc", "property": "point defect", "of": {"defect": "V on W's site"}, "method": {"name": "r²SCAN+rVV10 supercell at one k-point, searched from several starting structures in PBEsol, corrected for its size, and set against HSE06's band edges, with the energies of the states that are stable or nearly so from a larger supercell of 114 atoms", "program": "VASP 6.6.1, with our DFT code for the band edges and the permittivity, and pydefect 0.10.1 for the correction", "known_error": "Twenty-nine levels of Ti to Cu, nearly all in tetrahedral semiconductors, were 0.2 eV from measured ones on average, but both in gaps of over 3.5 eV were 0.8 too high; formation energies were 0.5 eV off for Schottky and Frenkel pairs, nearly all in halides, and a like calculation of neutral oxygen vacancies was 0.8 eV off; those tests had no larger supercell. This method failed a later check on 3d metals on a host atom's site, though it would have passed without the cases in Ge. It missed 8 of 35 measured levels, and we allowed at most a fifth. With each missed one put at a band edge, it was off by 19% of the gap on average, and a guess of mid-gap by 23%. That leaves out 10 more, which it hadn't been run for. Of the 19 in hosts other than Ge it missed 1, and was off by 10%, against that guess's 24%."}, "notes": ["Charges from +1 to −1 were calculated, in a supercell of 54 atoms whose images lie 9.5 Å apart. There, at one mean-value k-point, away from Γ, VASP relaxed 13 defect structures with PBEsol, and then, with r²SCAN+rVV10, the best at each charge that the defect held. A relaxation stops, often at its first step in the second functional, once it is predicted to gain under 4 meV more in the first or 8 meV in the second, and that gain is counted. One that runs out of steps may have up to 50 meV left. The size correction (after Kumagai and Oba) uses a static permittivity of 5.4 to 13.3 by axis.", "Where V has a partly filled d or f shell, its levels are less sure, since r²SCAN misplaces such a shell.", "Only the nearest neighbours are listed, so longer bonds may be left out.", "The remaining notes are on the crystal's structure and ground state.", "The gap in r²SCAN+rVV10 is typically 20 to 30% too narrow, by our tests."], "caution": "Some of these results are doubtful; see the notes after them.", "structure": {"cell": {"a": 3.17, "c": 12.492}, "sites": [["W", "2c", "1/3", "2/3", 0.25], ["S", "4f", "1/3", "2/3", 0.6249]], "relaxed_in": "r²SCAN+rVV10", "starting_structure": "a measured one from the Crystallography Open Database"}, "values": {"host_band_gap_eV": 1.58, "stable_charges": [0, -1], "transition_levels": [{"charges": "0/-1", "above_valence_band_eV": 0.09, "below_conduction_band_eV": 1.48, "kind": "shallow acceptor"}], "formation_energy_with_fermi_level_at_valence_band_top_eV": {"0": 0.3, "-1": 0.39}, "formation_energy_with_fermi_level_in_mid_gap_eV": -0.39, "growth_for_these_energies": {"favours_the_defect": "most", "chemical_potentials_from_elements_at_0_K_eV": {"V": -3.08, "W": -2.63}, "in_equilibrium_with": ["solid VS₄ from the Materials Project", "solid V₅S₈ from the Materials Project"]}}, "ground_state": {"method": "r²SCAN+rVV10", "program": "our DFT code", "energy_above_hull_meV_per_atom": 0, "magnetic_order": "none"}, "notes_on_the_results": {"notes": ["Aligned by the mean electrostatic potential, HSE06's valence-band top lies 0.23 eV below r²SCAN+rVV10's, and its conduction-band bottom 0.20 eV above r²SCAN+rVV10's, whose gap is 1.15 eV with the supercell's settings. These values leave out spin–orbit coupling, which narrows the ground state's gap by 0.05 eV. Unless it is said below, a deep level stays put while those edges move, so its depth changes by that edge's shift.", "With r²SCAN+rVV10, VASP also relaxed the states that are stable or nearly so in a larger supercell, of 114 atoms whose images lie 13.8 Å apart, and corrected them likewise. That changed their energies by 0.00 eV at 0 and −0.03 eV at −1. The results include those changes, while the structures and any other state's energy are the first cell's. Counting from the valence-band top, the first cell alone gave (0/−1) shallow, about 0.094 eV from the valence-band top by a hydrogen-like model.", "The level (0/−1) is shallow: no deeper state of its hole was found by a search that began in PBEsol, and a hydrogen-like model with a calculated band mass of 0.67 free-electron masses binds it by roughly 0.094 eV.", "At a charge of −1, it has 6 S at 2.35 Å, where W had 6 S at 2.41 Å.", "With the Fermi level at the valence-band top, the formation energy is 0.64 eV at a charge of +1. By these runs that charge is never stable, and in a larger cell the defect may not keep it.", "With the Fermi level less than 1.18 eV below the conduction-band bottom its energy is below zero, so it would form until it had pushed the Fermi level back."]}, "run_times": {"this_property": ["Our DFT code, r²SCAN single point, 2 runs (6 atoms): 5 s (98 k-points) and 5 s (432 k-points) on 4 vCPUs (AMD EPYC).", "Our DFT code, r²SCAN single point with band energies, 4 runs (6 atoms): from 4 s (98 k-points, bands at 7 k-points) to 5 s (98 k-points, bands at 21 k-points) on 4 vCPUs (AMD EPYC), summing to 18 s.", "Our DFT code, HSE06 single point with band energies (6 atoms, 243 k-points, bands at 4 k-points): 33 s on 16 vCPUs (AMD EPYC).", "Our DFT code, r²SCAN DFPT Γ-point phonons, permittivity and Born charges with their ground state (6 atoms, 243 k-points, 243-point k-mesh for the density and further k-points of its own for the field's response): 18 s on 16 vCPUs (AMD EPYC).", "pydefect, finite-size charge corrections, 13 runs: 2 to 3 s each on 4 vCPUs (AMD EPYC), summing to 31 s.", "Its runs, timed or not, include those on the perfect crystal, and any on an element, but not those behind its hull of competing phases."]}}